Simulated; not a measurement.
{"formula": "BiTeI", "space_group": "P2_1/m", "property": "point defect", "of": {"defect": "Sn on Bi's site"}, "method": {"name": "r²SCAN+rVV10 supercell at one k-point, searched from several starting structures in PBEsol, corrected for its size, and set against HSE06's band edges", "program": "VASP 6.6.1, with our DFT code for the band edges and the permittivity, and pydefect 0.10.1 for the correction", "known_error": "Twenty donors' levels were 0.15 eV from measured ones on average, but the seven deeper than 0.1 eV were 0.4 off and the worst 1.4, and localised holes were up to 0.8 eV too deep; formation energies were 0.5 eV off for Schottky and Frenkel pairs, nearly all in halides, and a like calculation of neutral oxygen vacancies was 0.8 eV off."}, "notes": ["Charges from +1 to −1 were calculated, in a supercell of 48 atoms whose images lie 13.5 Å apart. There, at one mean-value k-point, away from Γ, VASP relaxed nine defect structures with PBEsol, and then, with r²SCAN+rVV10, the best at each charge that the defect held. A relaxation stops, often at its first step in the second functional, once it is predicted to gain under 4 meV more in the first or 8 meV in the second, and that gain is counted. One that runs out of steps may have up to 50 meV left. The size correction (after Kumagai and Oba) uses a static permittivity of 8 to 36 by axis.", "The remaining notes are on the crystal's structure and ground state.", "Without spin–orbit coupling, the gap in r²SCAN+rVV10 of a compound of Pb, Bi or Po can be far wider than the real one, as it is in PbTe and Bi₂Te₃.", "With spin–orbit coupling a gap in r²SCAN+rVV10 is usually too narrow, so it needn't be nearer the real one than the gap without."], "caution": "Some of these results are doubtful; see the notes after them.", "values": {"host_band_gap_eV": 1.73, "stable_charges": [1, 0, -1], "transition_levels": [{"charges": "+1/0", "above_valence_band_eV": null, "below_conduction_band_eV": null}, {"charges": "0/-1", "above_valence_band_eV": 0.75, "below_conduction_band_eV": 0.98, "kind": "hole localised at the defect"}], "formation_energy_with_fermi_level_at_valence_band_top_eV": {"+1": 0.13, "0": 0.64, "-1": 1.39}, "formation_energy_with_fermi_level_in_mid_gap_eV": 0.53, "growth_for_these_energies": {"chemical_potentials_from_elements_at_0_K_eV": {"Sn": -0.21, "Bi": -0.04}, "in_equilibrium_with": ["solid Bi₂Te₃ from the Materials Project", "solid Bi₄Te₃ from the Materials Project", "solid Bi₆SnTe₁₀ (structure by analogy)"]}, "unpaired_electrons": {"+1": 0, "0": 1, "-1": 0}}, "structure": {"cell": {"a": 6.97, "b": 4.36, "c": 7.677, "beta": 90.81}, "sites": [["Bi", "2e", 0.0129, 0.25, 0.2288], ["Te", "2e", 0.7359, 0.25, 0.9208], ["I", "2e", 0.273, 0.25, 0.5887]], "relaxed_in": "r²SCAN+rVV10", "starting_structure": "a calculated one from the Alexandria database"}, "ground_state": {"method": "r²SCAN+rVV10", "program": "our DFT code", "energy_above_hull_meV_per_atom": 10, "magnetic_order": "none"}, "notes_on_the_results": {"notes": ["Aligned by the mean electrostatic potential, HSE06's valence-band top lies 0.19 eV below r²SCAN+rVV10's, and its conduction-band bottom 0.07 eV above r²SCAN+rVV10's, whose gap is 1.46 eV with the supercell's settings. These values leave out spin–orbit coupling, which narrows the ground state's gap by 1.02 eV. Unless it is said below, a deep level stays put while those edges move, so its depth changes by that edge's shift.", "The level (+1/0) isn't settled, since if the localised hole comes out too deep, it comes out too near the valence band. The crossing (+1/−1) doesn't depend on that, and lies 0.63 eV above the valence-band top. At the level (0/−1) the hole is localised on a single Sn (one with 3 I and 3 Te neighbours). Its energy is taken from the orbital that it empties, in the distorted cell with that orbital filled, since r²SCAN would spread it out, and moves with the valence-band top from r²SCAN to HSE06. In our tests holes that spread this far over their neighbours came out 0.2 to 0.3 eV too deep in a cell of the usual size.", "At a charge of −1, it has 3 Te at 3.08 Å and 3 I at 3.32 Å, where Bi had 3 Te at 3.03 Å and 3 I at 3.28 Å. At a charge of +1, it has 3 Te at 2.90 Å and 3 I at 3.10 Å, where Bi had 3 Te at 3.03 Å and 3 I at 3.28 Å. At a charge of 0 the defect has the localised hole. 30% of its orbital is on one Sn, with 34% in all on three Te nearby. The Sn's 3 bonds to Te, of 3.08 Å, shorten by 0.11 Å, and its 3 bonds to I, of 3.32 Å, shorten by between 0.07 and 0.09 Å.", "By these energies the crystal can't form from I₂ at 1000 K and 1 bar (−1.06 eV for I), so the growth that needs the least of that gas is taken, whether or not it is the best.", "The following capture's numbers are only for information, and aren't settled, since the carrier is loosely trapped, and in GaN such a one's emission came out 0.8 eV too low. At a charge of 0 the defect can capture an electron from the conduction-band bottom, which frees 0.98 eV. The atoms then move, by 3.8 amu^½ Å in mass-weighted distance, and give 0.28 eV to phonons, so the emission peaks at 0.69 eV. Of that relaxation, 0.10 eV is the correction for the cell's size, mostly for the ions' polarisation beyond it. The motion and its forces are only those within the cell. By the forces that set off that motion, the phonons' mean energy is 13 meV, and so the Huang–Rhys factor is 22. That makes the band 0.14 eV wide at half its height in the cold, and 0.29 eV at 300 K. The two states' parabolas cross 0.42 eV up, which is the classical barrier to capture without light. Any error in HSE06's gap passes into these energies.", "These numbers aren't settled, and are only for information. Counted from the valence-band top, the runs put the level (+1/0) at 0.52 eV.", "With the Fermi level less than 0.33 eV below the conduction-band bottom its energy is below zero, so it would form until it had pushed the Fermi level back.", "The charge 0 is stable by only 0.12 eV, which is within this method's error, so it may not be stable at all. Only the nearest neighbours are listed, so longer bonds may be left out.", "The remaining notes are on the crystal's structure and ground state.", "The crystal lies 10 meV per atom above another structure of this formula, one from the Materials Project in space group P3m1."]}, "run_times": {"this_property": ["Our DFT code, r²SCAN single point, 2 runs (6 atoms): 10 s (48 k-points) and 14 s (168 k-points) on 4 vCPUs (Intel Xeon).", "Our DFT code, r²SCAN single point with band energies, 4 runs (6 atoms): from 11 s (105 k-points, bands at 4 k-points) to 26 s (48 k-points, bands at 95 k-points) on 4 vCPUs (Intel Xeon), summing to 65 s.", "Our DFT code, HSE06 single point with band energies (6 atoms, 48 k-points, bands at 5 k-points): 60 s on 16 vCPUs (AMD EPYC).", "Our DFT code, r²SCAN DFPT Γ-point phonons, permittivity and Born charges with their ground state (6 atoms, 72 k-points, 270-point k-mesh for the density and further k-points of its own for the field's response): 55 s on 16 vCPUs (AMD EPYC).", "pydefect, finite-size charge corrections, 15 runs: 4 to 6 s each on 4 vCPUs (AMD EPYC), summing to 68 s.", "Its runs, timed or not, include those on the perfect crystal, and any on an element, but not those behind its hull of competing phases."]}}